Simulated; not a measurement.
{"formula": "Ca4TiN4", "space_group": "P-1", "property": "point defect", "of": {"defect": "Ti on Ca's site", "site": ["Ca", "2i", 0.2611, 0.7703, 0.5189]}, "method": {"name": "HSE06 supercell at one k-point, with the atoms held where r²SCAN left them after a search in PBEsol, and corrected for its size", "program": "VASP 6.6.1, with our DFT code for the band gap and the permittivities, and pydefect 0.10.1 for the correction", "known_error": "This sort of defect wasn't checked systematically, but donors' levels deeper than 0.1 eV were 0.3 eV from measured ones on average, and anion vacancies' 0.5 eV."}, "notes": ["Where Ti has a partly filled d or f shell, its levels are less sure, since its structures and spins come from semilocal functionals, and a hybrid too can misplace such a shell.", "Only the nearest neighbours are listed, so longer bonds may be left out.", "The remaining notes are on the crystal's structure and ground state.", "The gap in r²SCAN is typically 20 to 30% too narrow, by our tests."], "caution": "Some of these results are doubtful; see the notes after them.", "values": {"host_band_gap_eV": 2.48, "stable_charges": [2, 1, 0], "further_charges_may_be_stable": true, "transition_levels": [{"charges": "+2/+1", "above_valence_band_eV": 2.09, "below_conduction_band_eV": 0.39}, {"charges": "+1/0", "above_valence_band_eV": null, "below_conduction_band_eV": null}]}, "structure": {"cell": {"a": 5.972, "b": 6.009, "c": 8.957, "alpha": 71.69, "beta": 79.55, "gamma": 67.97}, "sites": [["Ca", "2i", 0.2287, 0.4204, 0.3231], ["Ca", "2i", 0.2358, 0.9543, 0.1063], ["Ca", "2i", 0.2611, 0.7703, 0.5189], ["Ca", "2i", 0.2706, 0.5191, 0.9274], ["Ti", "2i", 0.284, 0.1523, 0.7435], ["N", "2i", 0.0294, 0.2916, 0.8898], ["N", "2i", 0.1186, 0.1674, 0.5718], ["N", "2i", 0.482, 0.3649, 0.696], ["N", "2i", 0.487, 0.824, 0.8639]], "relaxed_in": "r²SCAN", "starting_structure": "a measured one from the Crystallography Open Database"}, "ground_state": {"method": "r²SCAN", "program": "our DFT code", "energy_above_hull_meV_per_atom": 0, "magnetic_order": "none"}, "notes_on_the_results": {"notes": ["Charges from +2 to 0 were calculated, in a supercell of 54 atoms whose images lie 9.8 Å apart. There, at one mean-value k-point, away from Γ, VASP relaxed twelve defect structures with PBEsol, and then, with r²SCAN, the best at each charge that the defect held. A relaxation stops, often at its first step in the second functional, once it is predicted to gain under 4 meV more in the first or 8 meV in the second, and that gain is counted. One that runs out of steps may have up to 50 meV left. The size correction (after Kumagai and Oba) uses a static permittivity of 14.0 to 18.1 by axis. Of three sites it is on the one that is lowest at a charge of +2, by 0.15 and 0.54 eV in PBEsol. Its other charges were started only there, and on another site its levels may differ. Of the four sites that Ca has, only three were calculated.", "VASP then ran HSE06 on three of the defect's structures and on the perfect cell, with the atoms held. Those are the states that were stable in r²SCAN or might become so, with any other spin that lay lowest in PBEsol but that neither of the two could hold, and the hybrid hasn't tested any other charge. The valence-band top is the perfect cell's highest level, moved by r²SCAN's step from its k-point to the true top, and the gap of 2.5 eV is HSE06's by our DFT code.", "As the Fermi level rises through the gap, the defect's charge goes from +2 to +1, then 0. (+2/+1) lies 2.09 eV above the valence-band top and 0.39 eV below the conduction-band bottom. (+1/0) isn't settled: at a charge of 0, a further electron may well be held like the one before it, but this method can't show by how much. It isn't known whether the defect can turn negative.", "Counting from the valence-band top, the study from r²SCAN's energies, in the same gap, has (+2/+1) at 1.91 eV; (+1/0) not settled. That study's energy at a charge of +1 isn't plain r²SCAN's, whose self-interaction tends to spread a carrier. The trapped electron's energy is taken from its orbital, as calculated in the same structure without that carrier.", "At a charge of +2, it has 4 N at 1.95 to 2.03 Å, where Ca had 4 N at 2.38 to 2.47 Å, and one N atom has moved 0.7 Å towards the defect's site. At a charge of +1, with one unpaired electron and 72% of the atoms' spin on one Ti, it has 4 N at 1.93 to 2.22 Å, where Ca had 4 N at 2.38 to 2.47 Å.", "With self-interaction taken out, the study in r²SCAN traps an electron 0.57 eV from the conduction-band bottom, at a charge of +1. Methods can differ by half an eV or more on such a carrier, even on one structure.", "HSE06 often makes so wide a gap too narrow, by a few tenths of an eV or, in the widest, by over 2 eV, so levels may lie further from one edge or both than is given, and one just inside the true gap may be missed."]}, "run_times": {"this_property": ["Our DFT code, r²SCAN single point (18 atoms, 32 k-points): 10 s on 4 vCPUs (AMD EPYC).", "Our DFT code, HSE06 single point (18 atoms, 32 k-points): 2.0 min on 16 vCPUs (AMD EPYC).", "Our DFT code, r²SCAN single point with band energies (18 atoms, 75 k-points, bands at 4 k-points): 7 s on 16 vCPUs (AMD EPYC).", "Our DFT code, r²SCAN DFPT Γ-point phonons, permittivity and Born charges with their ground state (18 atoms, 60 k-points, further k-points of its own for the field's response): 84 s on 16 vCPUs (AMD EPYC).", "pydefect, finite-size charge corrections, 17 runs: 1 to 3 s each on 4 vCPUs, summing to 39 s.", "Its runs, timed or not, include those on the perfect crystal, and the semilocal search for the defect's structures."]}}